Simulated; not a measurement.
{"formula": "LaY2Sb3", "space_group": "Immm", "property": "band gap", "method": {"name": "HSE06, without phonons or spin–orbit coupling, but for the values that name the coupling", "program": "dft", "known_error": "In our tests HSE06 closed several narrow gaps, of up to 0.3 eV, and an optical one of 0.75 eV. A zero can also be false where the real crystal has a lower symmetry."}, "caution": "The crystal's structure or ground state is in some doubt; see the notes after the results.", "values": {"band_gap_eV": 0.0, "band_gap_with_spin_orbit_eV": 0.0}, "structure": {"cell": {"a": 4.453, "b": 6.321, "c": 13.353}, "sites": [["La", "2a", 0, 0, 0], ["Y", "4i", 0, 0, 0.3351], ["Sb", "2d", 0.5, 0, 0.5], ["Sb", "4j", 0.5, 0, 0.1739]], "relaxed_in": "r²SCAN+rVV10", "starting_structure": "a calculated one from the Alexandria database"}, "ground_state": {"method": "r²SCAN+rVV10", "program": "dft", "energy_above_hull_meV_per_atom": 16, "band_gap_eV": 0.0, "band_gap_with_spin_orbit_eV": 0.0, "magnetic_order": "none"}, "notes_on_the_results": {"notes": ["The valence and conduction bands overlap, by at least 0.65 eV.", "When HSE06 is made self-consistent with spin–orbit coupling, any gap is still under 0.05 eV.", "The remaining notes are on the crystal's structure and ground state.", "Another structure of this formula, one from OQMD in space group P-3m1, lies 9 meV per atom below the crystal."]}, "run_times": {"this_property": ["HSE06 single point with band energies (6 atoms, 72 k-points, bands at 3 k-points): 17 s on 16 vCPUs (AMD EPYC).", "HSE06+SOC single point (6 atoms, 72 k-points): 76 s on 16 vCPUs (AMD EPYC).", "Together these used 25 vCPU-minutes."]}}